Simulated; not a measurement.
{"formula": "Y4Mo4O11", "space_group": "Pbam", "property": "refractive index and optical absorption", "method": {"name": "r²SCAN+U by independent particles, moved to HSE06's gap, without excitons, local fields, phonons or spin–orbit coupling", "program": "dft", "known_error": "We have no test on magnets, and in our tests on 54 other crystals with direct gaps over 1.2 eV, it missed the refractive index measured below the gap by 3% on average."}, "notes": ["Those differ slightly, which adds to the error of any difference between the runs, and can by itself fail a check.", "In a magnet one shift for all transitions is crude, and those within an ion's own shell, which colour many such crystals, are missing. Its magnetic order, with its orbitals, has less symmetry than the given structure, and so adds to any difference between polarisations. Domains, or warmth, would average that part out.", "The onsets share the error of HSE06's gap. In our one test on a magnet of a 4d or 5d metal HSE06's gap was about 2 eV wider than the measured one, and in 44 magnetic insulators of 3d metals it missed by 0.7 eV on average.", "Coordinates of k are in the reciprocal axes of the conventional cell.", "The remaining notes are on the crystal's structure and ground state.", "The gap in r²SCAN+U may be too narrow, but a U on Mo or W can also open a gap in a crystal that is really a metal.", "r²SCAN+U can choose the wrong magnetic order, or give one to a crystal that really has none."], "caution": "Some of these results are doubtful; see the notes after them.", "values": {"refractive_index_at_long_wavelengths": 2.7, "electronic_permittivity": 7.27, "refractive_index_at_589_nm": 2.83, "refractive_index_at_589_nm_by_polarisation": {"along a": 2.75, "along b": 2.74, "along c": 2.99}, "birefringence_at_long_wavelengths": 0.087, "birefringence_at_589_nm": 0.246, "abbe_number": null, "onset_of_direct_absorption_at_1_per_μm_eV": 1.03, "onset_above_band_gap_eV": 0.01, "onset_of_direct_absorption_at_10_per_μm_eV": 1.96, "direct_absorption_at_589_nm_per_μm": 10, "efficiency_of_an_ideal_solar_cell_0.5_μm_thick_by_direct_absorption_percent": 30.4}, "structure": {"cell": {"a": 10.779, "b": 16.025, "c": 5.792}, "sites": [["Y", "4g", 0.0804, 0.0977, 0], ["Y", "4g", 0.1785, 0.7752, 0], ["Y", "4h", 0.1015, 0.2356, 0.5], ["Y", "4h", 0.1112, 0.9207, 0.5], ["Mo", "4g", 0.0995, 0.4276, 0], ["Mo", "4h", 0.0946, 0.4329, 0.5], ["Mo", "8i", 0.1374, 0.5879, 0.2528], ["O", "4e", 0, 0, 0.2524], ["O", "4g", 0.0469, 0.6589, 0], ["O", "4g", 0.2364, 0.5205, 0], ["O", "4h", 0.0407, 0.6579, 0.5], ["O", "4h", 0.2377, 0.5198, 0.5], ["O", "8i", 0.0349, 0.8269, 0.251], ["O", "8i", 0.1946, 0.3593, 0.2585], ["O", "8i", 0.2271, 0.1748, 0.2375]], "relaxed_in": "r²SCAN+U (U = 2.7 eV on Mo)", "starting_structure": "a measured one from the Crystallography Open Database"}, "ground_state": {"method": "r²SCAN+U", "program": "dft", "energy_above_hull_meV_per_atom": 107, "magnetic_order": "antiferromagnetic"}, "notes_on_the_results": {"notes": ["Every transition is moved down by 0.72 eV, which makes the least direct gap 1.03 eV, as in HSE06. That is also its band gap, to within 0.02 eV.", "The transition across r²SCAN+U's least direct gap, at a point near k = (0.38, 0, 0.14), is weak: its Kane energy 2|p|²/m is 0.18 eV, as a mean over polarisations (0.26 along a, 0.26 along b and 0.03 along c). That is summed over the 2 transitions within about 0.03 eV of the lowest. The first transition at that point whose mean Kane energy is 1 eV or more lies 1.87 eV higher.", "The polarisations' onsets lie close together: their spread, from where one reaches 1 per μm to where all do, is 0.01 eV.", "Up to 8 eV, the mean ε₂, smoothed, has peaks of 1.8 at 1.1 eV, 3.3 at 2.4 eV and 5.1 at 3.1 eV.", "Light of 589 nm lies above the direct gap, so the index there is the real part of a complex one, which we haven't tested and which can change fast with the wavelength. The mean index doesn't rise from 656 nm to 486, where it is 2.87 and 2.57, so it has no Abbe number.", "Sunlight (AM1.5G) offers 47.1 mA/cm² above the band gap of 1.02 eV, of which a film 500 nm thick on a mirror, with no reflection at its front, absorbs 45.3. With only the radiative loss of a perfect absorber with that gap, a film's efficiency would be 30.4%.", "HSE06 can hold up moments and open a false gap in a compound of a 4d or 5d metal that is really a metal, as many ruthenates and molybdates are.", "The remaining notes are on the crystal's structure and ground state.", "The lowest calculated mixture of competing phases rests on the fitted energy of Mo, with which that metal's compounds are usually off by 0.1 eV for each of its atoms, and seldom by over 0.3. Alloys and other metal-rich compounds of Mo are left out in r²SCAN+U, and one of them might lower the mixture.", "In its magnetic order, a distortion shifts atoms by up to 0.03 Å, which is averaged out in the structure that is given.", "A U works against bonds between atoms of Mo or W, and favours moments in their place: in our tests with r²SCAN, it removed the pairs of MoO₂'s measured structure, and took the real La₂Mo₂O₇ from 9 to 67 meV per atom above the hull. Here such atoms have moments and lie near enough to bond, so those moments, the structure and any gap may be false, and the crystal may seem more stable than it is."]}, "run_times": {"this_property": ["HSE06 single point with band energies (76 atoms, 6 k-points, bands at 2 k-points, spin-polarised): 4.8 min on 32 vCPUs (AMD EPYC).", "PBEsol+U single point, 2 runs (76 atoms, 4 k-points, spin-polarised): 58 to 65 s each on 4 vCPUs (AMD EPYC).", "PBEsol+U search for the lowest filling of the orbitals (76 atoms, 4 k-points, spin-polarised, light settings): 2.9 min on 4 vCPUs (AMD EPYC).", "HSE06 single point with band energies (76 atoms, 6 k-points, bands at 2 k-points, spin-polarised): 27 min on 32 vCPUs (AMD EPYC).", "r²SCAN+U single point with independent-particle optics (76 atoms, 40 k-points, 377 empty bands, spin-polarised): 2.2 h on 32 vCPUs (AMD EPYC).", "r²SCAN+U single point with independent-particle optics (76 atoms, 40 k-points, 1 k-point for the optics, 265 empty bands, spin-polarised): 21 min on 16 vCPUs (AMD EPYC).", "Together these used 95 vCPU-hours."]}}